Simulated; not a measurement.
{"formula": "C13H11ClN2O2", "space_group": "P-1", "property": "spin–orbit splittings at the band edges", "method": {"name": "r²SCAN with spin–orbit coupling", "program": "dft", "known_error": "In our tests on 11 semiconductors with no atom heavier than tellurium, r²SCAN's split-off energies were typically 5% under the measured ones (in Carrier and Wei, arXiv:cond-mat/0403409), while its gaps are usually too narrow, and its spin splittings have had only one test against measurement (Sakano et al., arXiv:1205.3005)."}, "notes": ["The bands, and so the gap, were made self-consistent with spin–orbit coupling, with no atom moved.", "The crystal has an inversion, which with time reversal keeps every level twofold, so no band's spins are split.", "Coordinates of k are in the reciprocal axes of the conventional cell.", "The remaining notes are on the crystal's structure and ground state.", "A measured crystal that otherwise matches it is reported with a distortion to a lower symmetry, which the calculated one lacks."], "caution": "The crystal's structure or ground state is in some doubt; see the notes after the results.", "values": {"r²SCAN_gap_without_the_coupling_eV": 1.8, "r²SCAN_gap_with_the_coupling_eV": 1.8, "valence_top_at": "zone-boundary point k = (0.5, 0.5, 0.5)", "conduction_bottom_at": "near k = (0.42, 0.17, 0.5)", "valence_spin_splitting_meV": 0, "valence_spin_splitting_coefficient_α_eV_Å": 0, "conduction_spin_splitting_meV": 0, "conduction_spin_splitting_coefficient_α_eV_Å": 0}, "structure": {"cell": {"a": 4.682, "b": 8.23, "c": 15.82, "alpha": 75.84, "beta": 85.07, "gamma": 80.47}, "sites": [["C", "2i", 0.0067, 0.1387, 0.384], ["C", "2i", 0.0436, 0.8977, 0.1263], ["C", "2i", 0.0599, 0.4178, 0.8801], ["C", "2i", 0.1014, 0.4655, 0.3718], ["C", "2i", 0.1019, 0.6068, 0.5698], ["C", "2i", 0.1423, 0.6609, 0.0617], ["C", "2i", 0.1602, 0.1772, 0.8149], ["C", "2i", 0.1989, 0.82, 0.0644], ["C", "2i", 0.2137, 0.2052, 0.3244], ["C", "2i", 0.2147, 0.3379, 0.8174], ["C", "2i", 0.2656, 0.3714, 0.3164], ["C", "2i", 0.4276, 0.4124, 0.754], ["C", "2i", 0.4795, 0.439, 0.2514], ["H", "2i", 0.0469, 0.9878, 0.6076], ["H", "2i", 0.0923, 0.5445, 0.8815], ["H", "2i", 0.1231, 0.5958, 0.3687], ["H", "2i", 0.2394, 0.5395, 0.5271], ["H", "2i", 0.2605, 0.5974, 0.0139], ["H", "2i", 0.2712, 0.1144, 0.7659], ["H", "2i", 0.3031, 0.8117, 0.5182], ["H", "2i", 0.3394, 0.1264, 0.2847], ["H", "2i", 0.3576, 0.8822, 0.0199], ["H", "2i", 0.4337, 0.6398, 0.7934], ["H", "2i", 0.4894, 0.6622, 0.2933], ["O", "2i", 0.0902, 0.8508, 0.8312], ["O", "2i", 0.3106, 0.1199, 0.0914], ["N", "2i", 0.0922, 0.0669, 0.1291], ["N", "2i", 0.1459, 0.7657, 0.5653], ["Cl", "2i", 0.4117, 0.1881, 0.5862]], "relaxed_in": "r²SCAN+rVV10", "starting_structure": "a measured one from the Crystallography Open Database"}, "ground_state": {"method": "r²SCAN+rVV10", "program": "dft", "energy_above_hull_meV_per_atom": 335, "magnetic_order": "none"}, "notes_on_the_results": {"notes": ["Without the coupling, neither edge is a threefold level that lies clear of the other bands, so no split-off energy is given.", "The remaining notes are on the crystal's structure and ground state.", "The crystal's relaxation began in space group P1 with 58 atoms in the primitive cell, and ended within 0.03 Å of the higher symmetry of space group P-1.", "In our tests on crystals of molecules, so narrow a gap in r²SCAN+rVV10 was typically 25 to 40% narrower than HSE06's, which may itself be too narrow."]}, "run_times": {"this_property": ["r²SCAN single point, 2 runs (58 atoms): 23 s (24 k-points) and 30 s (80 k-points) on 16 vCPUs (Intel Xeon).", "r²SCAN single point with band energies, 3 runs (58 atoms, 24 k-points): from 30 s (bands at 15 k-points) to 62 s (bands at 78 k-points) on 16 vCPUs (Intel Xeon), summing to 2.5 min.", "r²SCAN+SOC single point with band energies (58 atoms, 24 k-points, with a search for the band edges over many further k-points): 73 s on 16 vCPUs (Intel Xeon).", "Together these used 73 vCPU-minutes."]}}